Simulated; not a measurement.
{"formula": "NdMnSi2", "space_group": "Cmcm", "property": "orbital make-up of the electronic states", "method": {"name": "r²SCAN, with Löwdin's projections of the states", "program": "our DFT code", "known_error": "In our tests on 61 crystals, our DFT code and VASP agreed within 0.05 eV on a centre and 1 point on a share nine times in ten, but another choice of orbitals often changes a share by 10 to 60% of itself, and typically moves a centre by 0.1 eV, or by 0.3 for an early metal's d and 0.7 for a metal's p."}, "notes": ["Our DFT code projects the states on free atoms' orbitals, made orthogonal by Löwdin's method, and our own script averages over energy, so counts and shares are approximate.", "A shell's centre is the mean energy of the middle 80% of its filled states, over all its element's atoms, and its marks are the means around their 10% and 90% points. Its count includes its share of the bonds, so a formally empty shell has one too.", "Energies are from the Fermi level, and states are counted down to −12 eV, or −17 for Nd 5d and Si 3p. A shell may have gaps between its marks, so its centre is a mean and needn't be a level. Weight in a distant band can pull a mark far out, and the centre too.", "Densities of states are of both spins, and are converged to about 5%, except beside narrow peaks and in dips. Those at the Fermi level are averaged over about 0.1 eV, so beside a steep edge they take in its tail.", "The rest of the states lies in shells that aren't named, such as most elements' outer s, or in no orbital, as between the atoms. Most metals' empty p shells aren't projected on, so their neighbours' counts and shares take in part of that weight.", "The d shell of Nd is wide enough to take in part of the neighbours' states, so its weight in the filled states and at the Fermi level can be too high.", "The remaining notes are on the crystal's structure and ground state.", "Nd is calculated as trivalent, with its 4f electrons held in the core, so their moment and levels are left out. Its PAW file is pslibrary's, regenerated with an added f projector that was set by agreement with VASP.", "r²SCAN can give a metal moments that are too large, or that the real one lacks, and can choose the wrong order."], "caution": "The crystal's structure or ground state is in some doubt; see the notes after the results.", "values": {"filled_shells": {"Nd 5d": {"electrons_per_atom": 2.4, "centre_eV": -2.65, "lower_mark_eV": -7.9, "upper_mark_eV": -0.5}, "Mn 3d": {"electrons_per_atom": 5.7, "centre_eV": -2.67, "lower_mark_eV": -4.2, "upper_mark_eV": -0.7}, "Si 3p": {"electrons_per_atom": 3.0, "centre_eV": -3.56, "lower_mark_eV": -7.1, "upper_mark_eV": -1.3}}, "states_at_the_fermi_level_per_eV_per_atom": 0.31, "mean_states_per_eV_per_atom_in_ranges_from_the_fermi_level": {"−1.5 to 0 eV": 0.47, "−0.3 to 0 eV": 0.42, "0 to 0.3 eV": 0.31, "0 to 1.5 eV": 0.54}, "shares_at_the_fermi_level_percent": {"Mn 3d": 40, "Nd 5d": 25, "Si 3p": 19, "the rest": 16}, "states_at_the_fermi_level_per_eV_per_atom_of_its_element": {"Nd 5d": 0.3, "Mn 3d": 0.5, "Si 3p": 0.12}}, "structure": {"cell": {"a": 4.156, "b": 17.523, "c": 4.071}, "sites": [["Nd", "4c", 0, 0.1001, 0.25], ["Mn", "4c", 0, 0.7505, 0.25], ["Si", "4c", 0, 0.3274, 0.25], ["Si", "4c", 0, 0.4654, 0.25]], "relaxed_in": "r²SCAN", "starting_structure": "a calculated one from the Materials Project"}, "ground_state": {"method": "r²SCAN", "program": "our DFT code", "energy_above_hull_meV_per_atom": 0, "magnetic_order_without_4f_moments": "antiferromagnetic"}, "notes_on_the_results": {"notes": ["Within 1.5 eV of the Fermi level the density of states, per eV and atom and averaged over about 0.1 eV, is highest (0.71) at +1.25 eV. Within 1.5 eV of the Fermi level it is lowest (0.27) at +0.10 eV.", "The remaining notes are on the crystal's structure and ground state.", "In its magnetic order, a distortion shifts atoms by up to 0.04 Å, which is averaged out in the structure that is given."]}, "run_times": {"this_property": ["Our DFT code, r²SCAN single point with density of states (16 atoms, 180 k-points, 1,024-point k-mesh for the density of states, spin-polarised): 1.7 min on 16 vCPUs (AMD EPYC)."]}}